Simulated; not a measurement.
{"formula": "La3FeAg", "space_group": "C2/m", "property": "Bader charges", "method": {"name": "r²SCAN, with Bader's analysis of the density", "program": "our DFT code", "known_error": "In our tests on over 100 crystals, our DFT code's and VASP's mean charges of an element differed by 0.01 e in the median, and by about 0.3 e at most, in perchlorates, where our DFT code's match a calculation with all the electrons."}, "notes": ["Sites are numbered by element in the order of the structure's list, and are given only where an element's atoms differ by 0.05 e or more.", "A Bader charge is not an oxidation state: in a salt it's usually smaller, and in an alloy it also counts how the atoms share the space.", "Our own script averages the atoms' charges, and gives any maximum of the density on a bond between two like atoms of a non-metal or metalloid to those atoms.", "Electrons between the atoms, as in an electride, count as an atom's unless the density has a maximum there.", "The remaining notes are on the crystal's structure and ground state.", "r²SCAN puts the magnetic metals Cr, Fe and Co too low in energy beside many of their compounds, so one that has been made can seem unstable, most of all where that element is among its competing phases.", "r²SCAN can give a metal moments that are too large, or that the real one lacks, and can choose the wrong order."], "values": {"mean_charges_e": {"La": 0.81, "Fe": -1.1, "Ag": -1.34}, "charges_of_unlike_sites_e": {"La1": 0.85, "La2": 1.01, "La3": 0.58}, "mean_basin_volumes_Å3": {"La": 30.6, "Fe": 22.9, "Ag": 32.5}}, "structure": {"cell": {"a": 16.741, "b": 4.055, "c": 8.723, "beta": 95.82}, "sites": [["La", "4i", 0.0596, 0, 0.3063], ["La", "4i", 0.2374, 0, 0.6909], ["La", "4i", 0.3982, 0, 0.0532], ["Fe", "4i", 0.2229, 0, 0.0469], ["Ag", "4i", 0.4137, 0, 0.4239]], "relaxed_in": "r²SCAN", "starting_structure": "a calculated one from the Alexandria database"}, "ground_state": {"method": "r²SCAN", "program": "our DFT code", "energy_above_hull_meV_per_atom": 93, "magnetic_order": "ferromagnetic"}, "run_times": {"this_property": ["Our DFT code, r²SCAN single point with Bader charges (10 atoms, 384 k-points, spin-polarised): 1.9 min on 16 vCPUs (AMD EPYC)."]}}